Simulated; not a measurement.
{"formula": "RuSe", "space_group": "P4/nmm", "property": "one free layer's structure and bands, and the energy to peel it off the crystal", "method": {"name": "r²SCAN+rVV10", "program": "dft", "known_error": "In our tests its exfoliation energies lay within the wide scatter of measurements for three crystals and 35% under the one measurement for a fourth, and of gapless layers only graphene has been compared, whose work function it put 0.3 eV too low."}, "notes": ["The layer's values leave out spin–orbit coupling.", "The shortest contact between the crystal's layers is Se–Se.", "The layer was relaxed with about 14 Å of vacuum between its images, keeping its symmetry, and wasn't tested for distortions or unstable vibrations. Its cell is converged to about 0.3% by its stress, with any steps made between relaxations in fixed cells.", "The space group and the ground state are the bulk crystal's, as are the sizes of the errors in the later notes, though their warnings about the method hold for the layer too."], "structure": {"free_layer": {"layer_group_in_its_standard_setting": "p4/nmm", "cell": {"a": 3.941, "b": 3.941, "gamma": 90.0}, "columns": ["element", "x", "y", "height_Å"], "atoms": [["Ru", 0.0, 0.5, 0.0], ["Ru", 0.5, 0.0, 0.0], ["Se", 0.5, 0.5, -1.381], ["Se", 0.0, 0.0, 1.381]], "relaxed_in": "r²SCAN+rVV10"}, "bulk_crystal": {"origin_choice": 2, "cell": {"a": 3.952, "c": 5.248}, "sites": [["Ru", "2a", 0.75, 0.25, 0], ["Se", "2c", 0.25, 0.25, 0.2614]], "relaxed_in": "r²SCAN+rVV10", "starting_structure": "a calculated one from the Alexandria database"}}, "values": {"exfoliation_energy_meV_per_Å2": 25.3, "exfoliation_energy_meV_per_atom": 99, "layer_band_gap_eV": 0.0, "layer_states_at_fermi_level_per_eV_per_atom": 0.37, "layer_work_function_eV": 4.4, "layer_magnetic_order": "none", "layer_thickness_between_outermost_nuclei_Å": 2.76, "layer_strain_when_freed_percent": -0.3, "layer_spacing_in_the_crystal_Å": 5.25, "shortest_contact_between_layers_Å": 3.75}, "ground_state": {"method": "r²SCAN+rVV10", "program": "dft", "energy_above_hull_meV_per_atom": 177, "magnetic_order": "none"}, "run_times": {"this_property": ["r²SCAN+rVV10 single point, 5 runs (4 atoms): from 10 s (196 k-points, cell with vacuum) to 31 s (196 k-points, spin-polarised, cell with vacuum) on 4 vCPUs (Intel Xeon), summing to 90 s.", "r²SCAN+rVV10 single point (4 atoms, 2,548 k-points): 14 s on 16 vCPUs (Intel Xeon).", "r²SCAN+rVV10 relaxation in a fixed cell, 3 runs (4 atoms, 196 k-points, cell with vacuum): from 13 s to 15 s (both of those: 4 steps) on 4 vCPUs (Intel Xeon), summing to 42 s.", "r²SCAN+rVV10 single point with band energies (4 atoms, 196 k-points, bands at 111 k-points, cell with vacuum): 15 s on 4 vCPUs (Intel Xeon).", "Together these used 14 vCPU-minutes."]}}